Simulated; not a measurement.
{"formula": "Ba2SiS8O28", "space_group": "P2_1/c", "property": "electric field gradients and quadrupole couplings", "method": {"name": "r²SCAN", "program": "dft", "known_error": "In our tests on 74 crystals, 83 quadrupole couplings of various elements lay typically 10% from the measured ones, and within 25% four times in five, though small ones can be far off."}, "notes": ["The gradients are for atoms at rest. Vzz is the tensor's principal value of largest size. A coupling is the size of eQVzz/h, for the isotope's tabulated quadrupole moment Q (Stone, IAEA, INDC(NDS)-0833, 2021). A site's number counts its element's sites in the structure's order.", "The remaining notes are on the crystal's structure and ground state.", "The gap in r²SCAN is typically 20 to 30% too narrow, by our tests."], "caution": "Some of these results are doubtful; see the notes after them.", "structure": {"cell": {"a": 7.335, "b": 13.597, "c": 13.617, "beta": 114.26}, "sites": [["Ba", "4e", 0.3476, 0.1396, 0.659], ["Si", "2a", 0, 0, 0], ["S", "4e", 0.1222, 0.7082, 0.5812], ["S", "4e", 0.19, 0.5323, 0.892], ["S", "4e", 0.2565, 0.0753, 0.2231], ["S", "4e", 0.2594, 0.1413, 0.9406], ["O", "4e", 0.0217, 0.0497, 0.6573], ["O", "4e", 0.0385, 0.7129, 0.0074], ["O", "4e", 0.0359, 0.1812, 0.8655], ["O", "4e", 0.0812, 0.0188, 0.1404], ["O", "4e", 0.1284, 0.6146, 0.5232], ["O", "4e", 0.2103, 0.0726, 0.3253], ["O", "4e", 0.2188, 0.0562, 0.0004], ["O", "4e", 0.2439, 0.1776, 0.1963], ["O", "4e", 0.2678, 0.0055, 0.4999], ["O", "4e", 0.3103, 0.6049, 0.8695], ["O", "4e", 0.3053, 0.7238, 0.6725], ["O", "4e", 0.3345, 0.1087, 0.8652], ["O", "4e", 0.3657, 0.2172, 0.0141], ["O", "4e", 0.4409, 0.0262, 0.243]], "relaxed_in": "r²SCAN", "starting_structure": "a guess, made by putting other elements into another crystal's structure, and relaxing or resizing it with learned potentials"}, "values": {"sites": {"Ba": {"Vzz_1e21_V_per_m2": 4.88, "asymmetry": 0.79, "isotope": "137Ba", "quadrupole_coupling_size_MHz": 27.8, "highest_NQR_line_MHz": 15.3}, "Si": {"Vzz_1e21_V_per_m2": 1.08, "asymmetry": 0.47}, "S1": {"Vzz_1e21_V_per_m2": 7.82, "asymmetry": 0.99, "isotope": "33S", "quadrupole_coupling_size_MHz": 13.1, "highest_NQR_line_MHz": 7.56}, "S2": {"Vzz_1e21_V_per_m2": 9.64, "asymmetry": 0.02, "isotope": "33S", "quadrupole_coupling_size_MHz": 16.2, "highest_NQR_line_MHz": 8.09}, "S3": {"Vzz_1e21_V_per_m2": -6.37, "asymmetry": 0.47, "isotope": "33S", "quadrupole_coupling_size_MHz": 10.7, "highest_NQR_line_MHz": 5.54}, "S4": {"Vzz_1e21_V_per_m2": -7.55, "asymmetry": 0.99, "isotope": "33S", "quadrupole_coupling_size_MHz": 12.7, "highest_NQR_line_MHz": 7.3}, "O1": {"Vzz_1e21_V_per_m2": 12.9, "asymmetry": 0.3, "Vzz_axis": "towards a neighbouring S", "isotope": "17O", "quadrupole_coupling_size_MHz": 8.01, "highest_NQR_line_MHz": 2.36}, "O2": {"Vzz_1e21_V_per_m2": 12.5, "asymmetry": 0.21, "Vzz_axis": "towards a neighbouring S", "isotope": "17O", "quadrupole_coupling_size_MHz": 7.72, "highest_NQR_line_MHz": 2.3}, "O3": {"Vzz_1e21_V_per_m2": 16.8, "asymmetry": 0.85, "Vzz_axis": "at 29° to its shortest bond (to S)", "isotope": "17O", "quadrupole_coupling_size_MHz": 10.4, "highest_NQR_line_MHz": 2.81}, "O4": {"Vzz_1e21_V_per_m2": 16.1, "asymmetry": 0.42, "Vzz_axis": "towards a neighbouring S", "isotope": "17O", "quadrupole_coupling_size_MHz": 9.97, "highest_NQR_line_MHz": 2.9}, "O5": {"Vzz_1e21_V_per_m2": 16.0, "asymmetry": 0.45, "Vzz_axis": "towards a neighbouring S", "isotope": "17O", "quadrupole_coupling_size_MHz": 9.91, "highest_NQR_line_MHz": 2.87}, "O6": {"Vzz_1e21_V_per_m2": 16.9, "asymmetry": 0.72, "Vzz_axis": "at 22° to its shortest bond (to S)", "isotope": "17O", "quadrupole_coupling_size_MHz": 10.5, "highest_NQR_line_MHz": 2.9}, "O7": {"Vzz_1e21_V_per_m2": 16.1, "asymmetry": 0.41, "Vzz_axis": "towards a neighbouring S", "isotope": "17O", "quadrupole_coupling_size_MHz": 9.98, "highest_NQR_line_MHz": 2.9}, "O8": {"Vzz_1e21_V_per_m2": 12.8, "asymmetry": 0.16, "Vzz_axis": "towards a neighbouring S", "isotope": "17O", "quadrupole_coupling_size_MHz": 7.91, "highest_NQR_line_MHz": 2.36}, "O9": {"Vzz_1e21_V_per_m2": 12.9, "asymmetry": 0.33, "Vzz_axis": "towards a neighbouring S", "isotope": "17O", "quadrupole_coupling_size_MHz": 8.0, "highest_NQR_line_MHz": 2.35}, "O10": {"Vzz_1e21_V_per_m2": 12.9, "asymmetry": 0.34, "Vzz_axis": "towards a neighbouring S", "isotope": "17O", "quadrupole_coupling_size_MHz": 7.97, "highest_NQR_line_MHz": 2.34}, "O11": {"Vzz_1e21_V_per_m2": 12.5, "asymmetry": 0.26, "Vzz_axis": "towards a neighbouring S", "isotope": "17O", "quadrupole_coupling_size_MHz": 7.76, "highest_NQR_line_MHz": 2.3}, "O12": {"Vzz_1e21_V_per_m2": 12.4, "asymmetry": 0.3, "Vzz_axis": "towards a neighbouring S", "isotope": "17O", "quadrupole_coupling_size_MHz": 7.7, "highest_NQR_line_MHz": 2.27}, "O13": {"Vzz_1e21_V_per_m2": 12.5, "asymmetry": 0.22, "Vzz_axis": "towards a neighbouring S", "isotope": "17O", "quadrupole_coupling_size_MHz": 7.77, "highest_NQR_line_MHz": 2.31}, "O14": {"Vzz_1e21_V_per_m2": 12.6, "asymmetry": 0.1, "Vzz_axis": "towards a neighbouring S", "isotope": "17O", "quadrupole_coupling_size_MHz": 7.79, "highest_NQR_line_MHz": 2.33}}}, "ground_state": {"method": "r²SCAN", "program": "dft", "energy_above_hull_meV_per_atom": 0, "magnetic_order": "none"}, "notes_on_the_results": {"notes": ["By Löwdin's projections, O3's p orbital along the axis of Vzz holds 1.36 electrons, and the two across it 1.77 each on average; O6's p orbital along the axis of Vzz holds 1.36 electrons, and the two across it 1.78 each on average; O7's p orbital along the axis of Vzz holds 1.42 electrons, and the two across it 1.81 each on average. These counts move charge from anions to cations, so they compare only between sites with like neighbours, and to about 0.03 electron. In our tests such counts followed large changes of a gradient, but not always those of about 10%.", "Where the asymmetry is near 1, Vzz's sign and axis say little."]}, "run_times": {"this_property": ["r²SCAN single point with electric field gradients (78 atoms, 45 k-points): 27 s on 16 vCPUs (AMD EPYC).", "r²SCAN single point (78 atoms, 45 k-points): 88 s on 16 vCPUs (Intel Xeon).", "Together these used 31 vCPU-minutes."]}}